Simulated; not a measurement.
{"formula": "C12H6Cl2N4O5", "space_group": "P-1", "property": "band gap", "method": {"name": "HSE06, without phonons or spin–orbit coupling, but for the values that name the coupling", "program": "dft", "known_error": ""}, "notes": ["HSE06's band edges were sought on its k-mesh, at points where the ground state's bands lie at or near their edges, and where its own levels pointed to a narrower gap. So a place that symmetry doesn't fix is usually taken from those bands, and is only rough.", "Coordinates of k are in the reciprocal axes of the conventional cell."], "values": {"band_gap_eV": 3.04, "gap_type": "indirect, but nearly direct", "valence_top_at": "zone-boundary point k = (0, 0.5, 0.5)", "conduction_bottom_at": "near k = (0.21, −0.24, 0.24)", "least_direct_gap_eV": 3.07, "least_direct_gap_at": "near k = (0.21, −0.24, 0.24)", "band_gap_with_spin_orbit_eV": 3.04}, "structure": {"cell": {"a": 8.039, "b": 9.47, "c": 9.959, "alpha": 80.56, "beta": 69.63, "gamma": 72.9}, "sites": [["C", "2i", 0.0839, 0.0701, 0.1356], ["C", "2i", 0.0852, 0.2708, 0.9565], ["C", "2i", 0.1018, 0.7121, 0.0149], ["C", "2i", 0.1019, 0.9149, 0.8364], ["C", "2i", 0.1003, 0.7067, 0.5096], ["C", "2i", 0.1751, 0.8225, 0.4287], ["C", "2i", 0.1804, 0.1592, 0.0314], ["C", "2i", 0.175, 0.6089, 0.6059], ["C", "2i", 0.1956, 0.8056, 0.9137], ["C", "2i", 0.3324, 0.8336, 0.454], ["C", "2i", 0.335, 0.6216, 0.6204], ["C", "2i", 0.4149, 0.7345, 0.5449], ["H", "2i", 0.1103, 0.5219, 0.6642], ["H", "2i", 0.1559, 0.3436, 0.8763], ["H", "2i", 0.1708, 0.9893, 0.7575], ["H", "2i", 0.3262, 0.1421, 0.0105], ["H", "2i", 0.3399, 0.7929, 0.8958], ["H", "2i", 0.4617, 0.2529, 0.4427], ["O", "2i", 0.0872, 0.2801, 0.6254], ["O", "2i", 0.1536, 0.3866, 0.4108], ["O", "2i", 0.3115, 0.0791, 0.3736], ["O", "2i", 0.3497, 0.9031, 0.1587], ["O", "2i", 0.4198, 0.0674, 0.6434], ["N", "2i", 0.059, 0.3207, 0.5106], ["N", "2i", 0.0852, 0.9226, 0.3431], ["N", "2i", 0.1823, 0.9566, 0.2162], ["N", "2i", 0.4136, 0.9575, 0.3885], ["Cl", "2i", 0.2202, 0.5715, 0.1069], ["Cl", "2i", 0.4363, 0.4967, 0.7336]], "relaxed_in": "r²SCAN+rVV10", "starting_structure": "a measured one from the Crystallography Open Database"}, "ground_state": {"method": "r²SCAN+rVV10", "program": "dft", "energy_above_hull_meV_per_atom": 569, "band_gap_eV": 2.25, "magnetic_order": "none"}, "notes_on_the_results": {"notes": ["Spin–orbit coupling doesn't change the gap in r²SCAN on this structure, and so is taken not to change HSE06's."]}, "run_times": {"this_property": ["HSE06 single point with band energies (58 atoms, 18 k-points, bands at 8 k-points): 55 s on 32 vCPUs (Intel Xeon).", "r²SCAN single point, 2 runs (58 atoms): 8 s (18 k-points) and 43 s (75 k-points) on 16 vCPUs (Intel Xeon).", "r²SCAN single point with band energies, 3 runs (58 atoms, 18 k-points): from 21 s (bands at 15 k-points) to 31 s (bands at 70 k-points) on 16 vCPUs (Intel Xeon), summing to 74 s.", "r²SCAN+SOC single point with band energies (58 atoms, 18 k-points, with a search for the band edges over many further k-points): 44 s on 16 vCPUs (Intel Xeon).", "Together these used 74 vCPU-minutes.", "Of these, the runs added for a study of the band edges with spin–orbit coupling (methods run: r²SCAN, r²SCAN+SOC) used 45 vCPU-minutes.", "A calculation may also rest on runs that weren't added for it."]}}